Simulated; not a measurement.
{"material": "amorphous Si₉₅N₅ at 2.368 g/cm³", "nominal_atomic_percent": {"N": 5.0, "Si": 95.0}, "how_its_cells_were_made": "Learned potentials (NEPs) cooled 6 melts of about 99 atoms (starting temperature 1900 to 2200 K) at 3.3 to 57 K/ps, at the stated density. Of several coolings of each, the amorphous one of lowest energy was annealed by the learned potential PET-MAD. The amorphous ones were 6 from NEP89. VASP, in r²SCAN+rVV10 without spin, then relaxed each glass's atoms at 0 K. Springs hindered gas molecules from forming while it was hot. The density is an input. So fast a quench leaves far more dangling bonds than a real film has, and the composition may really crystallise or unmix.", "cell": "Number 6 of 6. One cell's values scatter about the glass's.", "atoms_in_the_cell": {"N": 6, "Si": 95}, "structure": {"method": "A learned potential's quench, last relaxed in r²SCAN+rVV10 by our DFT code.", "cubic_cell_side_angstrom": 12.45, "positions_angstrom": {"N": [[5.65, 2.51, 3.31], [9.11, 2.55, 0.25], [7.33, 4.67, 11.45], [1.45, 11.61, 8.84], [9.98, 8.54, 7.12], [6.54, 12.23, 3.51]], "Si": [[12.34, 11.07, 4.6], [10.49, 5.05, 2.16], [10.6, 3.44, 0.54], [9.31, 1.04, 5.05], [6.93, 6.48, 8.52], [10.76, 2.78, 4.63], [0.99, 6.41, 8.31], [6.8, 12.37, 0.44], [0.27, 2.49, 12.11], [6.76, 1.81, 10.22], [4.22, 10.39, 9.72], [5.06, 8.99, 5.9], [3.46, 5.02, 2.93], [7.17, 5.66, 6.33], [9.58, 2.96, 7.88], [10.17, 0.92, 8.93], [1.82, 5.74, 1.44], [4.19, 2.8, 2.33], [1.45, 12.35, 10.42], [8.31, 0.08, 3.2], [10.31, 11.53, 5.64], [5.52, 10.18, 7.85], [10.93, 0.1, 1.73], [4.9, 8.88, 11.46], [2.84, 0.76, 2.4], [4.42, 3.16, 0.01], [2.21, 5.76, 11.61], [11.11, 9.19, 8.32], [5.86, 5.05, 12.29], [11.45, 3.5, 6.71], [0.43, 2.76, 3.62], [0.24, 4.97, 2.92], [3.1, 9.48, 0.6], [0.21, 6.43, 10.52], [7.37, 3.37, 7.11], [11.21, 10.44, 2.7], [6.67, 5.48, 1.99], [10.64, 7.5, 5.87], [1.22, 5.98, 4.82], [0.08, 8.88, 5.35], [8.13, 1.64, 1.42], [3.17, 4.89, 5.55], [2.91, 5.15, 7.93], [5.99, 11.11, 2.27], [5.68, 1.05, 4.33], [8.45, 9.36, 7.03], [8.18, 7.2, 2.58], [8.27, 11.31, 11.41], [2.01, 9.99, 9.15], [11.06, 11.52, 7.8], [2.14, 2.72, 5.35], [10.56, 11.73, 12.03], [3.31, 0.84, 4.71], [2.01, 11.55, 5.49], [7.32, 11.64, 7.35], [1.52, 10.24, 11.47], [2.45, 3.03, 8.86], [12.06, 5.73, 6.58], [11.77, 9.77, 11.87], [0.89, 2.23, 7.32], [0.85, 8.63, 7.63], [7.09, 8.77, 8.83], [8.23, 5.7, 10.35], [8.78, 6.44, 4.77], [5.67, 3.19, 8.73], [11.0, 8.17, 10.42], [9.04, 7.51, 11.53], [7.2, 1.27, 6.09], [9.13, 10.43, 3.86], [8.05, 0.05, 9.41], [4.92, 5.45, 9.1], [8.24, 3.17, 11.3], [3.68, 10.97, 2.34], [5.17, 1.08, 11.72], [4.09, 1.53, 8.08], [0.82, 12.27, 7.39], [1.83, 8.11, 4.08], [6.44, 8.75, 2.78], [11.75, 0.87, 10.73], [7.15, 3.32, 2.78], [10.02, 7.12, 1.2], [7.36, 9.14, 11.16], [4.42, 6.54, 11.14], [7.25, 9.12, 4.98], [0.58, 1.3, 1.79], [3.32, 9.83, 4.54], [5.08, 6.74, 3.16], [3.76, 0.28, 10.1], [9.12, 4.25, 3.88], [2.33, 3.44, 11.23], [5.1, 6.5, 5.47], [9.79, 4.07, 9.83], [11.58, 4.44, 11.13], [1.61, 8.01, 1.78], [11.82, 8.62, 1.41]]}}, "density": {"method": "It's an input.", "g_per_cm3": 2.37}, "pressure": {"method": "The static pressure at that density, in r²SCAN+rVV10 by our DFT code.", "known_error": "It was within 1.5 GPa of VASP's in 19 films. It depends on the quench, and isn't a prediction of a deposited film's stress.", "gpa": 1.0}, "thermal_conductivity": {"method": "Calculated by the harmonic theory of Allen and Feldman, in r²SCAN+rVV10 without spin, by our plane-wave PAW DFT code. That relaxed the cell's atoms again at its volume, to 0.003 eV/Å, and found its force constants by perturbation theory, at 500 eV and the k-point (¼, ¼, ¼). They were interpolated to 4×4×4 wavevectors. The long-ranged forces of the Born charges are left out in this cell, where the filled and empty levels at that k-point, which may be a defect's, lie within 0.5 eV, and the levels there are smeared by 0.05 eV. A mode's diffusivity sums its couplings to the others by the heat flux, and we gave that sum's delta function a Gaussian's standard deviation of 1.1 meV, which is four spacings of the lower half of the modes. The modes have Bose–Einstein statistics, and the structure is frozen at every temperature. Anharmonicity, the long free paths of sound waves, any electrons' heat and a film's interfaces are left out.", "known_error": "It failed its check, and can read far too low. For 17 films of silicon nitride, silicon and carbon at room temperature, it gave a median 0.7 of the measured value, and 0.4 to 1.0 for eight in ten. It told them apart no better than one constant does. Hydrogenated silicon came out at a third of the measured value, and a bulk diamond-like carbon at under a tenth. Three carbon films read 0.8 to 1.5 at room temperature, and 0.4 to 0.9 at 100 K.", "cautions": ["Some of these results are doubtful; see the notes after them."], "at_300_k_w_per_m_k": 0.721, "along_x_y_and_z_at_300_k_w_per_m_k": [0.756, 0.761, 0.647], "by_temperature_w_per_m_k": {"100 K": 0.433, "150 K": 0.57, "200 K": 0.647, "250 K": 0.693, "300 K": 0.721, "400 K": 0.753, "500 K": 0.768, "600 K": 0.777}, "notes_on_the_results": {"cautions": ["In this cell, halving or doubling the Gaussian changes the value at 100 K by 12%."]}}, "run_times": ["r²SCAN+rVV10 relaxation, perturbation theory and Allen–Feldman sums in our DFT code (101 atoms): 1,557 s on 16 vCPUs (AMD EPYC)."]}